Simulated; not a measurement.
{"title": "COF₂ breaking its C–F bond, on bare rutile SnO₂(110)", "sort": "an etchant's dissociation", "process": "chemical etching, by neutral molecules or atoms in a vacuum, with no ions, light or solvent", "equation": "the surface + COF₂(g) → COF (on 1 O) + F (on 1 Sn)", "notation": "A star marks an atom that is bound to the rest of the solid, a dot a dangling bond, and (g) one molecule or atom in the gas.", "surface": "bare rutile SnO₂(110).", "molecules": ["COF₂, carbonyl fluoride"], "series": [{"series": "A molecule breaks one of its bonds on a bare surface (the surface: bare rutile SnO₂(110))", "what_changes": "the etchant", "here": "COF₂"}, {"series": "A molecule breaks one of its bonds on a bare surface (the etchant: COF₂)", "what_changes": "the surface and its site", "here": "bare rutile SnO₂(110)"}], "method": {"slab": "The slab was cut from the bulk crystal, with 4 trilayers, of which the lowest 2 are held. Its back is bare and relaxed. For this record DFT relaxed all but the 72 held atoms of the slab's 144 (Sn₄₈O₉₆), in a periodic cell of 11.71 by 11.71 Å at 70° (1.29 nm²) that is 27.5 Å high. The cell's sides and the held atoms' places were set beforehand, with our DFT code, another plane-wave PAW code.", "dft": "Plane-wave PAW DFT in VASP 6.6.1, with a cutoff of 500 eV, the Γ point alone, Gaussian smearing of 0.01 eV and a dipole correction. Each gas is one molecule in a box, at the same cutoff. The PAW datasets are VASP's C_GW_new, F_GW_new, O_GW_new and Sn_d, whose projectors are applied in real space on slabs. Structures were converged on r²SCAN+rVV10's own forces, to 0.03 eV/Å unless a doubt says otherwise, by our optimiser, in which a learned potential only chooses the next point. Each energy is then a single point from a fresh start, with its total moment held at a whole number. Where a closed shell on a slab had orbitals that polarise easily, or a narrow gap, a start with opposed moments was tried too, and a triplet if that won, if the gap was narrow or, in r²SCAN+rVV10, if one atom had filled and empty levels close together. A molecule with a small gap was tried at other total moments. Other methods began from r²SCAN+rVV10's moments, and on a slab kept an open shell's total. The lowest state is given, and that search can miss a lower one. The values in HSE06-D3(BJ), rev-vdW-DF2 and RPBE are such single points on r²SCAN+rVV10's structures, and not those methods' own minima or saddles. RPBE has no dispersion term, so can put a state that dispersion binds, as it does a large adsorbed molecule, far too high. Short launches in RPBE start each run, seed its spins, and print the charges of r²SCAN+rVV10's orbitals, which they then hold still. Their energies and forces, of which VASP can warn, aren't used. HSE06's exact exchange is on VASP's coarser grid (PRECFOCK = Fast), which by an estimate puts about 1% of such cases off by 0.02 to 0.05 eV, or over 10% of a small value.", "search": "Paths were searched with the potential PET-MAD (PET-MAD-S 1.6, learned from r²SCAN without spin), with D3(BJ) added. From 1 choice of reacting atoms it relaxed 284 poses with the bonds half made, tried to climb from 2 of them to saddles, and drove the bonds from 30 other starts, and found 30 paths, repeats included. 3 of the lowest paths were then tried in DFT. A path, or another reaction altogether, may exist. Beside those counts, a second search from 22 new starts, with another learned potential, offered DFT one further path. The lowest product was sought from poses of the whole gas, and then by 206 relaxations in another learned potential, with the fragments set down at random sites or as in like cases' products. DFT relaxed 2 of the forms that those searches gave. The times that are listed leave out those searches' runs on the potentials.", "zero_point_terms": "They are harmonic, from the vibrations of 13 atoms at and around the reacting bonds, with all the others held. DFT's are from central differences of 0.03 Å, which soften the turning of an X–H, so that a free H₂'s or HF's reads up to about 200i cm⁻¹. "}, "known_errors": ["This sort of step hasn't been checked against measurements. Where 17 saddles from the same search were set against experiments, mostly for small molecules on silicon and metals, r²SCAN+rVV10's energy from the gas was off by 0.38 eV on average (70% of their mean size), and too low in 16. These checks, and any counts of repeated searches, are from calculations in our DFT code, another code. The quickest 26 of 28 steps that were searched afresh in both codes had the same sort of outcome, though in one a search found only a part of the path. Their r²SCAN+rVV10 barriers and other energies differed by a mean 0.018 eV (under 2%), and by at most 0.05 eV but for two reaction energies (0.13 and 0.28 eV), whose searches probably found different products. The other 2 weren't compared.", "In a random 44 steps with a whole barrier, a harder search from another seed moved that by a mean 0.04 eV (3%), and lowered no highest saddle by over 0.05 eV, but in two it found only a barrier 0.3 or 0.5 eV (5 or 48%) higher. Of eight with a partial or stray path, it lowered one by 1.05 eV (75% of those barriers' mean). Of 11 with no barrier, it gave a saddle in one. ", "Energies are electronic ones, extrapolated to no smearing, with no zero-point, thermal or entropy terms and no spin–orbit coupling. They hold for this slab and coverage, and the slab's size wasn't varied for this case."], "doubts": ["Binding on this face changes with the number of layers. On the bare slab, split water is bound about 0.1 eV (6%) more weakly than with five or six.", "Some of these results are doubtful; see the notes after them."], "reacting_bonds": {"mechanism_searched": "One C–F bond parts. The halves were drawn towards open atoms of the surface, but are free to end anywhere, or to part further.", "where_the_product's_search_began": "with F drawn to Sn and C to O", "bonds_to_break": ["F147–C145"], "pairs_that_the_search_drew_together": ["Sn115–F147", "O139–C145"]}, "outcome": "No path for this step was found, so the barrier is unknown. The search ended thus: “It reacted in another way first.” The product is the lowest that a separate search with the potential found, relaxed by DFT. That was the first search's, and a lower one was then found. The lowest product found with no other bond of the gas parted is COF (on 1 O and 1 Sn) + F (on 1 Sn).", "values": [{"quantity": "barrier", "definition": "No path was found.", "eV": null}, {"quantity": "reaction energy", "definition": "The energy of the surface after the step less that of the reactants apart. It's negative where the step releases energy.", "eV": {"r²SCAN+rVV10": -2.19, "HSE06-D3(BJ)": -2.07, "rev-vdW-DF2": -1.82, "RPBE": -1.1}, "agreement": "The slab's 3 methods with dispersion agree on the sign, and span 0.37 eV, or 17% of r²SCAN+rVV10's value. RPBE, without dispersion, has the same sign as r²SCAN+rVV10.", "zero_point_term_to_add_eV": {"r²SCAN+rVV10": 0.04}}, {"quantity": "reaction energy to the lowest product found", "definition": "The energy of the same bond's splitting, to the lowest product of a separate search over sites and conformers, which a learned potential proposed and DFT relaxed. No path to that product was calculated. This case's series take this value. In it C145 is bonded to O146, O142 and F148; F147 is bonded to Sn118.", "eV": {"r²SCAN+rVV10": -2.71, "HSE06-D3(BJ)": -2.57, "rev-vdW-DF2": -2.25, "RPBE": -1.41}, "agreement": "The slab's 3 methods with dispersion agree on the sign, and span 0.46 eV, or 17% of r²SCAN+rVV10's value. RPBE, without dispersion, has the same sign as r²SCAN+rVV10."}], "states": {"about": "All of these are r²SCAN+rVV10's, unless a key names another method. An atom's number is its place in the cell, and a bonded neighbour is any atom within about 1.3 times the sum of the covalent radii, which at a saddle can be a mere contact. Energies count from the surface before the step, with any arriving gas far away. Stiff vibrations are the harmonic ones above 1300 cm⁻¹, of the atoms around the reacting bonds alone. A slab's gap and edges are those of the whole thin slab at its k-points, surface states and underside included, so they aren't the material's own. Where a molecule has no bound empty level, its LUMO is a state of its box. The dipole is the whole cell's, and is positive where its positive end is on top. Bader's charges are from VASP's smooth valence density, in basins that critic2 found, and in tests lay up to 0.23 e from those of our DFT code (about 6% of Si's, and 10% of H's). ", "in_order": [{"state": "the surface before the step", "is": "a minimum", "bonded_neighbours_Å": {"Sn115": "O103 1.99, O133 2.05, O138 2.05, O127 2.05, O132 2.05", "O139": "Sn126 1.98, Sn121 1.98"}, "bader_charges_e": {"Sn115": 2.49, "O139": -1.19}, "gap_eV": {"r²SCAN+rVV10": 1.41, "HSE06-D3(BJ)": 2.39}, "band_edges_from_the_vacuum_eV": {"r²SCAN+rVV10": {"highest_filled": -7.83, "lowest_empty": -6.43}, "HSE06-D3(BJ)": {"highest_filled": -8.66, "lowest_empty": -6.28}}, "dipole_e_Å": -0.03}, {"state": "the arriving gas", "is": "a molecule of COF₂", "lengths_Å": {"F147–C145": 1.32}, "stiff_vibrations_per_cm": [1967], "bonded_neighbours_Å": {"C145": "O146 1.17, F147 1.32, F148 1.32", "F147": "C145 1.32"}, "bader_charges_e": {"C145": 2.46, "F147": -0.65}, "homo_lumo_gap_eV": {"r²SCAN+rVV10": 7.49, "HSE06-D3(BJ)": 9.05}}, {"state": "the surface after the step", "is": "a minimum", "energy_eV": -2.19, "lengths_Å": {"F147–C145": 2.78, "Sn115–F147": 1.93, "O139–C145": 1.35}, "stiff_vibrations_per_cm": [1911], "bonded_neighbours_Å": {"Sn115": "F147 1.93, O127 2.07, O132 2.07, O103 2.09, O138 2.10, O133 2.10", "O139": "C145 1.35, Sn121 2.17, Sn126 2.17", "C145": "O146 1.18, O139 1.35, F148 1.33", "F147": "Sn115 1.93"}, "bader_charges_e": {"Sn115": 2.61, "O139": -1.26, "C145": 2.37, "F147": -0.72, "sum over the atoms from the gas": -0.16}, "gap_eV": {"r²SCAN+rVV10": 1.41, "HSE06-D3(BJ)": 2.38}, "band_edges_from_the_vacuum_eV": {"r²SCAN+rVV10": {"highest_filled": -8.27, "lowest_empty": -6.86}, "HSE06-D3(BJ)": {"highest_filled": -9.11, "lowest_empty": -6.73}}, "dipole_e_Å": -0.37}]}, "structures": {"about": "Positions in Å of the reacting groups and the atoms that hold them, with the vacuum along +z. The minima and saddles are r²SCAN+rVV10's. The slab is periodic in its plane, so two bonded atoms may be printed a cell apart.", "the surface before the step": "O103 9.78 2.75 15.34; Sn115 9.79 2.75 17.32; Sn121 13.02 0.92 17.74; Sn126 10.40 -0.91 17.74; O127 10.38 4.69 17.62; O132 7.76 2.86 17.62; O133 11.81 2.65 17.62; O138 9.19 0.81 17.61; O139 11.71 0.00 18.91", "the surface after the step": "O103 9.78 2.75 15.42; Sn115 9.79 2.75 17.52; Sn121 13.10 0.99 17.59; Sn126 10.30 -0.97 17.60; O127 10.42 4.72 17.53; O132 7.72 2.83 17.53; O133 11.88 2.63 17.45; O138 9.18 0.74 17.45; O139 11.66 0.07 18.94; C145 11.37 0.35 20.23; O146 10.54 -0.17 20.88; F147 9.91 2.57 19.44; F148 12.21 1.27 20.67"}, "notes_on_the_results": {"doubts": ["One of the potential's lowest adsorbed complexes reacted as DFT relaxed it, by this step or another, so there may be a way with no barrier."]}, "run_times": ["search for the step's paths with the learned potential PET-MAD and D3(BJ), 2 runs (148 atoms): 1,477 to 1,967 s each on 16 vCPUs (AMD EPYC).", "starts for a second search with the learned potential PET-MAD and D3(BJ), 2 runs (148 atoms): 223 to 257 s each on 8 vCPUs (Intel Xeon).", "searches for saddles and their ends with a learned potential, and not DFT, 2 runs (148 atoms): 31 to 48 s each on one shared H100.", "single points on a second search's paths with the learned potential PET-MAD and D3(BJ), 2 runs (148 atoms): 42 to 101 s each on 4 vCPUs (AMD EPYC, Intel Xeon).", "r²SCAN+rVV10 relaxation in VASP, with the learned potential PET-MAD choosing the steps (144 atoms): 1,544 s on 16 vCPUs (AMD EPYC).", "r²SCAN+rVV10 single point in VASP, after a rough start in RPBE, 7 runs (144 to 148 atoms): 401 to 916 s each on 32 vCPUs (AMD EPYC, Intel Xeon).", "r²SCAN+rVV10 relaxation of a molecule in VASP, with the learned potential PET-MAD choosing the steps (4 atoms): 619 s on 8 vCPUs (AMD EPYC).", "r²SCAN+rVV10 single point of a molecule in VASP, after a rough start in RPBE (4 atoms): 80 s on 8 vCPUs (AMD EPYC).", "r²SCAN+rVV10 search for saddles and their ends in VASP, with the learned potential PET-MAD choosing the steps, 2 runs (148 atoms): 27,535 to 29,400 s each on 32 vCPUs (AMD EPYC, Intel Xeon).", "r²SCAN+rVV10 relaxation in VASP, with the learned potential PET-MAD choosing the steps, 6 runs (148 atoms): 592 to 4,963 s each on 32 vCPUs (AMD EPYC).", "search for the lowest product with the learned potential PET-MAD and D3(BJ) (148 atoms): 527 s on 16 vCPUs (AMD EPYC).", "rev-vdW-DF2 single point in VASP, after a rough start in RPBE, 3 runs (144 to 148 atoms): 993 to 1,045 s each on 16 vCPUs (AMD EPYC, Intel Xeon).", "RPBE single point in VASP, after a rough start in RPBE, 3 runs (144 to 148 atoms): 729 to 1,093 s each on 16 vCPUs (AMD EPYC, Intel Xeon).", "HSE06-D3(BJ) single point in VASP, after a rough start in RPBE, 3 runs (144 to 148 atoms): 1,322 to 2,020 s each on 32 vCPUs (AMD EPYC, Intel Xeon).", "rev-vdW-DF2 single point of a molecule in VASP, after a rough start in RPBE (4 atoms): 43 s on 8 vCPUs (AMD EPYC).", "RPBE single point of a molecule in VASP, after a rough start in RPBE (4 atoms): 26 s on 8 vCPUs (AMD EPYC).", "HSE06-D3(BJ) single point of a molecule in VASP, after a rough start in RPBE (4 atoms): 36 s on 8 vCPUs (AMD EPYC).", "r²SCAN+rVV10 force constants by finite differences in VASP, 2 runs (144 to 148 atoms): 14,467 to 14,859 s each on 32 vCPUs (AMD EPYC).", "r²SCAN+rVV10 force constants by finite differences in VASP (4 atoms): 555 s on 8 vCPUs (AMD EPYC)."]}